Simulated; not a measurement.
{"formula": "CaNi2GeAs", "space_group": "I4mm", "property": "relaxed structure and formation energy", "method": {"name": "r²SCAN", "program": "dft", "known_error": "On compounds other than oxides and halides in our tests, it missed measured formation enthalpies by 0.06 eV per atom and volumes by 1.6% on average. Its competing phases and elements may have used any of our builds. Put on one zero, their energies agreed within 0.13 meV per atom in nine of ten, but about one magnetic run in fifty ended in another state."}, "notes": ["A learned potential took the relaxation's first steps, and DFT finished it. No distortion of lower symmetry was looked for, except any that an order of spins or orbitals brings, so the crystal may be unstable against one.", "The hull is built from a list of measured and predicted phases of these elements, in the same method. Most of those were relaxed by a learned potential and then loosely by DFT, which in a few left the potential's cell as it was.", "In our tests the cohesive energies of 22 transition metals missed by 0.4 eV per atom on average, and a compound carries its elements' errors in proportion.", "The states at the Fermi level are averaged over about 0.1 eV.", "Our list of phases has no other structure of this formula, so none was compared."], "values": {"formation_energy_eV_per_atom": -0.658, "energy_above_hull_meV_per_atom": 14, "cohesive_energy_eV_per_atom": 4.29, "band_gap_eV": 0.0, "states_at_fermi_level_per_eV_per_atom": 0.6, "unenhanced_sommerfeld_coefficient_mJ_per_K2_per_mol_of_atoms": 1.42, "density_g_per_cm3": 6.22, "volume_Å3_per_atom": 16.3, "magnetic_order": "none", "dimensions_of_bonding": 3, "is_polar": true, "nearest_neighbours_Å": {"Ni–Ge": 2.34, "Ni–As": 2.35, "Ca–As": 3.14}, "neighbours": {"Ca": "4 As at 3.14 Å and 4 Ge at 3.15 Å [1 more As at 3.68 Å]", "Ni": "2 Ge at 2.34 Å, 2 As at 2.35 Å and 4 Ni at 2.86 Å", "Ge": "4 Ni at 2.34 Å, 1 As at 2.61 Å and 4 Ca at 3.15 Å [1 more Ca at 3.65 Å]", "As": "4 Ni at 2.35 Å, 1 Ge at 2.61 Å and 4 Ca at 3.14 Å"}, "shortest_distances_of_other_pairs_Å": {"Ca–Ni": 3.2}, "lowest_mixture_of_other_formulas": [{"formula": "CaAs", "space_group": "P-62m", "share_of_atoms": 0.4, "formation_energy_eV_per_atom": -1.288, "structure_is_from": "the Materials Project"}, {"formula": "Ni5Ge3", "space_group": "C2/c", "share_of_atoms": 0.4, "formation_energy_eV_per_atom": -0.27, "structure_is_from": "the Materials Project"}, {"formula": "Ni3Ge", "space_group": "Pm-3m", "share_of_atoms": 0.2, "formation_energy_eV_per_atom": -0.244, "structure_is_from": "the Materials Project"}], "energy_above_that_mixture_meV_per_atom": 14}, "structure": {"cell": {"a": 4.05, "c": 9.936}, "sites": [["Ca", "2a", 0, 0, 0], ["Ni", "4b", 0, 0.5, 0.2493], ["Ge", "2a", 0, 0, 0.3672], ["As", "2a", 0, 0, 0.6301]], "relaxed_in": "r²SCAN", "before_relaxation": {"source": "a calculated one from the Open Quantum Materials Database", "space_group": "I4mm", "cell": {"a": 4.089, "c": 10}, "sites": [["Ca", "2a", 0, 0, 0], ["Ni", "4b", 0, 0.5, 0.25], ["Ge", "2a", 0, 0, 0.3697], ["As", "2a", 0, 0, 0.6302]]}}, "notes_on_the_results": {"notes": ["Through its 4 As, Ca shares edges with 4 Ca, and corners with 4 Ca (Ca–As–Ca 131°). That count leaves out Ni and Ge.", "The formation energy is relative to fcc Ca, ferromagnetic fcc Ni, diamond Ge and black As (not its usual form).", "The relaxed crystal is itself among the listed phases, one from OQMD.", "No lower state came from starting with parallel or opposed spins. The first, coarse run had moments, which died in the relaxation."]}, "run_times": {"relaxation_and_ground_state": ["The learned potential PET-OMat, first guess at the structure, which DFT may not use (5 atoms): 7 s on 4 vCPUs (Intel Xeon).", "r²SCAN single point, 11 runs: from 4 s (5 atoms, 392 k-points, light settings) to 36 s (10 atoms, 200 k-points, spin-polarised, light settings) on 4 vCPUs, summing to 2.5 min.", "r²SCAN single point (10 atoms, 196 k-points, spin-polarised, light settings): 3 s on one H100 GPU.", "r²SCAN relaxation, 2 runs (5 atoms): 14 s (1,125 k-points, 5 steps) and 42 s (512 k-points, spin-polarised, 6 steps) on 4 vCPUs (Intel Xeon).", "r²SCAN relaxation (5 atoms, 512 k-points, spin-polarised, 6 steps): 7 s on 16 vCPUs (AMD EPYC).", "r²SCAN single point with band energies (5 atoms, 512 k-points, bands at 284 k-points): 35 s on 4 vCPUs (Intel Xeon Platinum 8259CL).", "Together these used 18 vCPU-minutes and 3 s of an H100."]}}